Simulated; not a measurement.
{"material": "GaN with Zn on 4.17% of the cation sites and Zr on 4.17% of the cation sites, stress-free", "series": ["Wurtzites with 2 Zn on cation sites and 2 Zr on cation sites, in a cell of 48 formula units, stress-free: the host changes", "GaN with 2 X on cation sites and 2 Zr on cation sites, in a cell of 48 formula units, stress-free: the element X changes", "GaN with 2 Zn on cation sites and 2 X on cation sites, in a cell of 48 formula units, stress-free: the element X changes", "GaN with n Zn on cation sites and n Zr on cation sites, in a cell of 48 formula units, stress-free: the number n changes"], "method": "Plane-wave PAW DFT in our DFT code, with static nuclei, in a neutral periodic cell of 48 formula units, Ga44Zn2Zr2N48. Structures were searched with the learned potential PET-MAD, which also proposed the steps, and relaxed on r²SCAN+rVV10's forces at the k-point (¼, ¼, ¼). Values in r²SCAN, PBEsol and LDA are each relaxed again in that functional, on its own lattice, and HSE06's are single points on the r²SCAN+rVV10 structures. Energies, gaps and charges are taken on four k-points that include Γ, after a search for lower electronic states, which also tries spin in the main method, and in the others if the gap is narrow. A gap is between the last filled and the first empty level there, a defect's included. The smooth cutoff is centred at 570 eV, or 510 eV in HSE06. The cell's size and c/a are free, and it keeps its hexagonal or cubic shape. The cations are in one fixed quasi-random arrangement. Coordinations are Hoppe's effective ones, with their weighted bond lengths. The layered structure is the wurtzite's own cell, relaxed with each column's mean buckling held at zero, so it needn't be a minimum. Rock salt and zinc blende have a quasi-random arrangement of their own. Two cells' levels are lined up by the mean electrostatic potential at their N atoms. There is no vibrational, surface or interface energy.", "known_errors": ["The checks against measurements give mean differences, for r²SCAN+rVV10 unless another method is named. Our marks were set beforehand. A value's is in brackets, and changes between compositions or stresses have to be within 50% of their size, with 80% going the right way.", "The lattice constant a, against AlScN and GaScN films: 0.8% off on 13 values (mark 1%); the changes are 31% off; 9 of 9 go the right way. This met our marks.", "The ratio c/a, against AlScN, AlBN, GaScN and ZnMgO films: 0.9% off on 20 values (mark 1.5%); the changes are 33% off; 12 of 12 go the right way. This met our marks.", "The HSE06 gap, against AlScN, AlBN, AlYN and ZnMgO films: 12% off on 13 values (mark 10%); the changes are 39% off; 7 of 8 go the right way. This missed our marks.", "The dopant's share past which rock salt is lower than wurtzite, against where it first appears in films: 33% off on 4 values (mark 25%). This missed our marks. It's 49% against 35 to 40% in AlScN, 37% against 58% in ZnMgO, and 19% against 30% in AlCrN.", "Other dopants weren't checked, nor the effects of vacancies or strain.", "VASP's r²SCAN+rVV10 differs by 1% on 7 energies (of 339 meV per formula unit on average).", "In undoped crystals, on 33 energies (of 350 meV per formula unit on average), the differences from the RPA are 3% for r²SCAN+rVV10, 5% for r²SCAN, 9% for PBEsol, 6% for LDA and 4% for HSE06.", "A doped cell's stress-free phases are searched twice, the second time harder. So a lower form may remain.", "Another quasi-random arrangement of the dopants changed 36 energies between phases by 5% on average, and 27 meV per formula unit at most."], "energy_over_the_wurtzite_phase_meV_per_formula_unit": {"layered hexagonal (held flat)": {"r²SCAN+rVV10": 427.0, "r²SCAN": 432.9, "PBEsol": 405.4, "LDA": 421.4, "HSE06": 426.9, "methods_agree_on_the_sign": "yes"}, "rock salt": {"r²SCAN+rVV10": 795.9, "r²SCAN": 851.4, "PBEsol": 765.1, "LDA": 781.7, "HSE06": 857.3, "methods_agree_on_the_sign": "yes"}, "zinc blende": {"r²SCAN+rVV10": 25.5, "r²SCAN": 25.7, "PBEsol": 22.5, "LDA": 22.0, "HSE06": 31.2, "methods_agree_on_the_sign": "yes"}}, "lowest_of_these": {"r²SCAN+rVV10": "wurtzite", "r²SCAN": "wurtzite", "PBEsol": "wurtzite", "LDA": "wurtzite", "HSE06": "wurtzite"}, "changes": {"from": "GaN, stress-free", "the layered hexagonal (held flat) phase's energy over the wurtzite phase's, in meV per formula unit": {"r²SCAN+rVV10": -63.2, "r²SCAN": -62.5, "PBEsol": -62.7, "LDA": -65.6, "HSE06": -62.8, "methods_agree_on_the_sign": "yes"}, "the rock salt phase's energy over the wurtzite phase's, in meV per formula unit": {"r²SCAN+rVV10": -95.4, "r²SCAN": -95.7, "PBEsol": -95.4, "LDA": -98.9, "HSE06": -97.8, "methods_agree_on_the_sign": "yes"}, "the zinc blende phase's energy over the wurtzite phase's, in meV per formula unit": {"r²SCAN+rVV10": 11.8, "r²SCAN": 11.7, "PBEsol": 10.9, "LDA": 11.2, "HSE06": 12.3, "methods_agree_on_the_sign": "yes"}, "the wurtzite phase's gap, in eV": {"r²SCAN+rVV10": -0.16, "r²SCAN": -0.15, "PBEsol": -0.13, "LDA": -0.15, "HSE06": -0.14, "methods_agree_on_the_sign": "yes"}, "the wurtzite phase's last filled and first empty levels, in eV": {"HSE06": [0.08, -0.06]}}, "phases": {"wurtzite": {"search": "PET-MAD relaxed 51 starts, of which 51 kept this phase, and r²SCAN+rVV10 refined 2.", "r²SCAN+rVV10": {"a_A": 3.198, "c_A": 5.189, "c_over_a": 1.623, "mean_u": 0.3776, "least_and_most_buckling_of_a_column_A": [0.56, 0.66], "volume_per_cation_site_A3": 22.99, "by_element": {"Ga": {"coordination": 4.0, "bond_A": 1.946, "bader_charge_e": 1.66}, "Zn": {"coordination": 4.0, "bond_A": 2.025, "bader_charge_e": 1.11}, "Zr": {"coordination": 4.0, "bond_A": 2.056, "bader_charge_e": 2.31}, "N": {"coordination": 4.0, "bond_A": 1.953, "bader_charge_e": -1.67}}}, "r²SCAN": {"a_A": 3.205, "c_A": 5.2}, "PBEsol": {"a_A": 3.203, "c_A": 5.199}, "LDA": {"a_A": 3.173, "c_A": 5.154}, "gap_eV": {"r²SCAN+rVV10": 2.21, "r²SCAN": 2.21, "PBEsol": 1.76, "LDA": 1.98, "HSE06": 3.12}}, "layered hexagonal (held flat)": {"r²SCAN+rVV10": {"a_A": 3.323, "c_A": 4.711, "c_over_a": 1.417, "mean_u": 0.5, "least_and_most_buckling_of_a_column_A": [0.0, 0.0], "volume_per_cation_site_A3": 22.53, "by_element": {"Ga": {"coordination": 3.5, "bond_A": 1.941, "bader_charge_e": 1.7}, "Zn": {"coordination": 3.4, "bond_A": 2.003, "bader_charge_e": 1.14}, "Zr": {"coordination": 4.3, "bond_A": 2.086, "bader_charge_e": 2.33}, "N": {"coordination": 3.5, "bond_A": 1.948, "bader_charge_e": -1.7}}}, "r²SCAN": {"a_A": 3.324, "c_A": 4.755}, "PBEsol": {"a_A": 3.328, "c_A": 4.725}, "LDA": {"a_A": 3.299, "c_A": 4.675}, "gap_eV": {"r²SCAN+rVV10": 1.83, "r²SCAN": 1.8, "PBEsol": 1.36, "LDA": 1.61, "HSE06": 2.65}, "last_filled_and_first_empty_levels'_shifts_from_the_wurtzite_phase_eV": {"HSE06": [0.44, -0.03]}}, "rock salt": {"search": "PET-MAD relaxed 51 starts, of which 51 kept this phase, and r²SCAN+rVV10 refined 2.", "r²SCAN+rVV10": {"a_A": 4.237, "volume_per_cation_site_A3": 19.02, "by_element": {"Ga": {"coordination": 5.9, "bond_A": 2.109, "bader_charge_e": 1.75}, "Zr": {"coordination": 6.0, "bond_A": 2.184, "bader_charge_e": 2.41}, "Zn": {"coordination": 6.0, "bond_A": 2.195, "bader_charge_e": 1.21}, "N": {"coordination": 5.9, "bond_A": 2.115, "bader_charge_e": -1.76}}}, "r²SCAN": {"a_A": 4.246}, "PBEsol": {"a_A": 4.246}, "LDA": {"a_A": 4.208}, "gap_eV": {"r²SCAN+rVV10": 1.01, "r²SCAN": 0.99, "PBEsol": 0.43, "LDA": 0.44, "HSE06": 1.83}, "last_filled_and_first_empty_levels'_shifts_from_the_wurtzite_phase_eV": {"HSE06": [0.21, -1.08]}}, "zinc blende": {"search": "PET-MAD relaxed 51 starts, of which 51 kept this phase, and r²SCAN+rVV10 refined 2.", "r²SCAN+rVV10": {"a_A": 4.515, "volume_per_cation_site_A3": 23.01, "by_element": {"Ga": {"coordination": 4.0, "bond_A": 1.947, "bader_charge_e": 1.65}, "Zr": {"coordination": 4.0, "bond_A": 2.054, "bader_charge_e": 2.29}, "Zn": {"coordination": 4.0, "bond_A": 2.018, "bader_charge_e": 1.1}, "N": {"coordination": 4.0, "bond_A": 1.953, "bader_charge_e": -1.65}}}, "r²SCAN": {"a_A": 4.524}, "PBEsol": {"a_A": 4.522}, "LDA": {"a_A": 4.48}, "gap_eV": {"r²SCAN+rVV10": 1.65, "r²SCAN": 1.65, "PBEsol": 1.23, "LDA": 1.44, "HSE06": 2.57}, "last_filled_and_first_empty_levels'_shifts_from_the_wurtzite_phase_eV": {"HSE06": [0.36, -0.2]}}}, "r²SCAN+rVV10_structure_of_the_wurtzite_phase": {"cell_A": [[9.595, 0.0, 0.0], [0.0, 11.079, 0.0], [0.0, 0.0, 10.379]], "fractional_positions": {"Ga": "0.0004 0.0010 0.9995; 0.1669 0.2493 0.9990; 0.0012 0.1664 0.2501; 0.1631 0.4145 0.2466; 0.0009 0.9994 0.5003; 0.1655 0.2448 0.5008; 0.9999 0.1668 0.7495; 0.1646 0.4155 0.7533; 0.9990 0.5001 0.9995; 0.1654 0.7511 0.9995; 0.0045 0.6666 0.2517; 0.1661 0.9181 0.2513; 0.9957 0.4993 0.5023; 0.1635 0.7563 0.5014; 0.0005 0.6662 0.7495; 0.1672 0.9186 0.7505; 0.3325 0.0010 0.9990; 0.4994 0.2492 0.9987; 0.3319 0.1668 0.2513; 0.5014 0.4090 0.2463; 0.5020 0.2428 0.5013; 0.3345 0.1653 0.7489; 0.3341 0.4994 0.0012; 0.4970 0.7528 0.9949; 0.3286 0.6703 0.2475; 0.4973 0.9228 0.2518; 0.5004 0.7578 0.5045; 0.3314 0.6690 0.7524; 0.4986 0.9197 0.7498; 0.6669 0.0006 0.9994; 0.8333 0.2488 0.9990; 0.6674 0.1653 0.2498; 0.8367 0.4114 0.2506; 0.6674 0.9992 0.5003; 0.8336 0.2480 0.5006; 0.6653 0.1665 0.7490; 0.8326 0.4159 0.7500; 0.6658 0.4958 0.9948; 0.8368 0.7524 0.9952; 0.8366 0.9220 0.2512; 0.6724 0.4967 0.5059; 0.8360 0.7520 0.5040; 0.6671 0.6661 0.7508; 0.8338 0.9184 0.7497", "Zn": "0.3326 0.0013 0.5013; 0.5010 0.4137 0.7529", "Zr": "0.3345 0.4986 0.4972; 0.6667 0.6675 0.2459", "N": "0.0010 0.0019 0.1873; 0.1659 0.2500 0.1869; 0.9989 0.1652 0.4382; 0.1561 0.4125 0.4354; 0.0000 0.0007 0.6887; 0.1664 0.2505 0.6891; 0.0000 0.1669 0.9378; 0.1660 0.4171 0.9414; 0.9986 0.5009 0.1882; 0.1652 0.7510 0.1874; 0.9995 0.6653 0.4398; 0.1601 0.9158 0.4358; 0.9997 0.4995 0.6897; 0.1653 0.7514 0.6893; 0.0004 0.6661 0.9379; 0.1655 0.9166 0.9398; 0.3314 0.0013 0.1877; 0.5002 0.2453 0.1875; 0.3327 0.1740 0.4357; 0.5129 0.4111 0.4349; 0.3321 0.9992 0.6953; 0.5000 0.2438 0.6862; 0.3326 0.1672 0.9387; 0.4981 0.4159 0.9468; 0.3337 0.5003 0.1951; 0.4908 0.7558 0.1842; 0.3336 0.6767 0.4364; 0.5068 0.9162 0.4361; 0.3259 0.5039 0.6920; 0.4998 0.7504 0.6918; 0.3317 0.6667 0.9403; 0.5003 0.9182 0.9389; 0.6677 0.9991 0.1876; 0.8344 0.2478 0.1878; 0.6695 0.1645 0.4372; 0.8343 0.4148 0.4381; 0.6677 0.9990 0.6886; 0.8333 0.2497 0.6885; 0.6668 0.1665 0.9380; 0.8341 0.4156 0.9384; 0.6689 0.4909 0.1859; 0.8434 0.7555 0.1855; 0.6669 0.6659 0.4448; 0.8340 0.9159 0.4388; 0.6722 0.5028 0.6897; 0.8341 0.7512 0.6911; 0.6669 0.6669 0.9436; 0.8337 0.9180 0.9381"}}, "run_times": ["one phase's search with PET-MAD, and its r²SCAN+rVV10 relaxations in our DFT code (96 atoms): 121 s on 4 vCPUs (AMD EPYC).", "one phase's search with PET-MAD, and its r²SCAN+rVV10 relaxations in our DFT code, 5 runs (96 atoms): 100 to 268 s each on 8 vCPUs (AMD EPYC).", "one route's r²SCAN+rVV10 relaxations and elastic bands in our DFT code, with starts and steps from PET-MAD (96 atoms): 832 s on 8 vCPUs (AMD EPYC).", "r²SCAN+rVV10 single points in our DFT code, with a search for lower electronic states and Bader charges (96 atoms): 464 s on 16 vCPUs (AMD EPYC).", "the phases, bands and saddle relaxed again in r²SCAN, in our DFT code, with steps from PET-MAD (96 atoms): 618 s on 8 vCPUs (Intel Xeon).", "r²SCAN single points in our DFT code, with a search for lower electronic states (96 atoms): 205 s on 16 vCPUs (AMD EPYC).", "the phases, bands and saddle relaxed again in PBEsol, in our DFT code, with steps from PET-MAD (96 atoms): 499 s on 8 vCPUs (AMD EPYC).", "PBEsol single points in our DFT code, with a search for lower electronic states (96 atoms): 118 s on 16 vCPUs (AMD EPYC).", "the phases, bands and saddle relaxed again in LDA, in our DFT code, with steps from PET-MAD (96 atoms): 416 s on 8 vCPUs (AMD EPYC).", "LDA single points in our DFT code, with a search for lower electronic states (96 atoms): 96 s on 16 vCPUs (AMD EPYC).", "HSE06 single points in our DFT code, with a search for lower electronic states (96 atoms): 63 s on one H200."]}